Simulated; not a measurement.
{"series": "Loss of an alkene from OtBu in MMe2(OtBu), in the gas", "what_changes": "the central atom, M", "about": "These values are gathered from the members' own records, and the series may have further members that aren't given here. A pair of members is compared in the methods that have both. The methods disagree on it if two put it in opposite orders, each by more than any stated margin, and it's otherwise too close to tell if one is within that margin. Signs are counted likewise. A percentage is null where the mean size is within the margin. Agreement between methods doesn't show that they're right.", "quantities": [{"quantity": "the reaction's enthalpy at 298 K, in kJ/mol", "methods_and_checks": ["Single points, in Gaussian bases, on PBE0-D3(BJ) structures, with shared vibrational and spin–orbit terms. CCSD(T) is in a triple-zeta basis, with MP2's correction to quadruple zeta. A member may never have been made. The check that follows covers only the members that are marked as within it. On 16 measured enthalpies of reductive elimination (of H2, CH4, SiH4 or a halogen, mostly from groups 13 and 14), ωB97M-V is off by a mean of 11 kJ/mol (3.7%), and passes the marks that were set beforehand."], "members": [{"member": "BMe2(OtBu)", "ωB97M-V": 51.0, "PBE0-D3(BJ)": 53.2, "r²SCAN-D4": 50.9, "ωB97M(2)": 52.3, "CCSD(T)": 49.1}, {"member": "AlMe2(OtBu)", "ωB97M-V": 58.7, "PBE0-D3(BJ)": 62.8, "r²SCAN-D4": 59.9, "ωB97M(2)": 59.5, "CCSD(T)": 55.5}, {"member": "GaMe2(OtBu)", "ωB97M-V": 57.6, "PBE0-D3(BJ)": 60.9, "r²SCAN-D4": 58.8, "ωB97M(2)": 59.6, "CCSD(T)": 56.6}, {"member": "InMe2(OtBu)", "ωB97M-V": 59.6, "PBE0-D3(BJ)": 63.3, "r²SCAN-D4": 61.0, "ωB97M(2)": 61.9, "CCSD(T)": 59.5}], "agreement": {"margin": 4.0, "all methods": {"on_each_member's_sign": {"agree": 4, "disagree": 0}, "on_each_pair's_order": {"agree": 3, "disagree": 0, "too_close_to_tell": 3}}, "PBE0-D3(BJ) against ωB97M-V": {"on_each_member's_sign": {"agree": 4, "disagree": 0}, "on_each_pair's_order": {"agree": 3, "disagree": 0, "too_close_to_tell": 3}, "mean_difference": 3.32, "mean_absolute_difference_as_percent_of_the_mean_size": 5.9, "mean_absolute_difference_in_changes_between_members_as_percent_of_their_mean_size": 22.7}, "r²SCAN-D4 against ωB97M-V": {"on_each_member's_sign": {"agree": 4, "disagree": 0}, "on_each_pair's_order": {"agree": 3, "disagree": 0, "too_close_to_tell": 3}, "mean_difference": 0.925, "mean_absolute_difference_as_percent_of_the_mean_size": 1.7, "mean_absolute_difference_in_changes_between_members_as_percent_of_their_mean_size": 16.7}, "ωB97M(2) against ωB97M-V": {"on_each_member's_sign": {"agree": 4, "disagree": 0}, "on_each_pair's_order": {"agree": 3, "disagree": 0, "too_close_to_tell": 3}, "mean_difference": 1.6, "mean_absolute_difference_as_percent_of_the_mean_size": 2.8, "mean_absolute_difference_in_changes_between_members_as_percent_of_their_mean_size": 19.3}, "CCSD(T) against ωB97M-V": {"on_each_member's_sign": {"agree": 4, "disagree": 0}, "on_each_pair's_order": {"agree": 3, "disagree": 0, "too_close_to_tell": 3}, "mean_difference": -1.55, "mean_absolute_difference_as_percent_of_the_mean_size": 2.7, "mean_absolute_difference_in_changes_between_members_as_percent_of_their_mean_size": 37.9}}}, {"quantity": "the saddle point's enthalpy over the separate reactants at 298 K, in kJ/mol", "methods_and_checks": ["Single points, in Gaussian bases, on PBE0-D3(BJ) structures, with shared vibrational and spin–orbit terms. CCSD(T) is in a triple-zeta basis, with MP2's correction to quadruple zeta. A member may never have been made. The check that follows covers only the members that are marked as within it. A check on 9 measured activation energies (of β-hydride elimination from alkyls of B, Al and Ga, and of the decay of SiH4, Si2H6 and GeH4) missed its marks, as only 5 gave a saddle in PBE0. With ωB97M-V added for such saddles, 9 of the same cases give one, and ωB97M-V is off by a mean of 10 kJ/mol (6.3%), and most on Si2H6, whose saddle lies under its products. Its changes between like molecules are 83% off, and too few are clear for a verdict."], "members": [{"member": "BMe2(OtBu)", "ωB97M-V": 230.3, "PBE0-D3(BJ)": 219.4, "r²SCAN-D4": 200.6, "ωB97M(2)": 232.5, "CCSD(T)": 237.1}, {"member": "AlMe2(OtBu)", "ωB97M-V": 254.7, "PBE0-D3(BJ)": 247.6, "r²SCAN-D4": 231.7, "ωB97M(2)": 255.3, "CCSD(T)": 260.6}, {"member": "GaMe2(OtBu)", "ωB97M-V": 251.9, "PBE0-D3(BJ)": 243.2, "r²SCAN-D4": 228.0, "ωB97M(2)": 251.4, "CCSD(T)": 255.3}, {"member": "InMe2(OtBu)", "ωB97M-V": 249.2, "PBE0-D3(BJ)": 240.6, "r²SCAN-D4": 231.6, "ωB97M(2)": 250.8, "CCSD(T)": 252.1}], "agreement": {"margin": 4.0, "all methods": {"on_each_member's_sign": {"agree": 4, "disagree": 0}, "on_each_pair's_order": {"agree": 3, "disagree": 0, "too_close_to_tell": 3}}, "PBE0-D3(BJ) against ωB97M-V": {"on_each_member's_sign": {"agree": 4, "disagree": 0}, "on_each_pair's_order": {"agree": 4, "disagree": 0, "too_close_to_tell": 2}, "mean_difference": -8.83, "mean_absolute_difference_as_percent_of_the_mean_size": 3.6, "mean_absolute_difference_in_changes_between_members_as_percent_of_their_mean_size": 15.2}, "r²SCAN-D4 against ωB97M-V": {"on_each_member's_sign": {"agree": 4, "disagree": 0}, "on_each_pair's_order": {"agree": 3, "disagree": 0, "too_close_to_tell": 3}, "mean_difference": -23.6, "mean_absolute_difference_as_percent_of_the_mean_size": 9.6, "mean_absolute_difference_in_changes_between_members_as_percent_of_their_mean_size": 49.0}, "ωB97M(2) against ωB97M-V": {"on_each_member's_sign": {"agree": 4, "disagree": 0}, "on_each_pair's_order": {"agree": 4, "disagree": 0, "too_close_to_tell": 2}, "mean_difference": 0.975, "mean_absolute_difference_as_percent_of_the_mean_size": 0.5, "mean_absolute_difference_in_changes_between_members_as_percent_of_their_mean_size": 12.0}, "CCSD(T) against ωB97M-V": {"on_each_member's_sign": {"agree": 4, "disagree": 0}, "on_each_pair's_order": {"agree": 4, "disagree": 0, "too_close_to_tell": 2}, "mean_difference": 4.75, "mean_absolute_difference_as_percent_of_the_mean_size": 1.9, "mean_absolute_difference_in_changes_between_members_as_percent_of_their_mean_size": 18.7}}}]}